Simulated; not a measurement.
{"formula": "MgNbMoO6", "space_group": "P4_2nm", "property": "refractive index and optical absorption", "method": {"name": "r²SCAN+U by independent particles, moved to HSE06's gap, without excitons, local fields, phonons or spin–orbit coupling", "program": "dft", "known_error": "We have no test on magnets, and in our tests on 54 other crystals with direct gaps over 1.2 eV, it missed the refractive index measured below the gap by 3% on average."}, "notes": ["Those differ slightly, which adds to the error of any difference between the runs, and can by itself fail a check.", "In a magnet one shift for all transitions is crude, and those within an ion's own shell, which colour many such crystals, are missing.", "The onsets share the error of HSE06's gap. In our one test on a magnet of a 4d or 5d metal HSE06's gap was about 2 eV wider than the measured one, and in 44 magnetic insulators of 3d metals it missed by 0.7 eV on average.", "Coordinates of k are in the reciprocal axes of the conventional cell.", "The remaining notes are on the crystal's structure and ground state.", "The gap in r²SCAN+U may be too narrow, but a U on Mo or W can also open a gap in a crystal that is really a metal.", "r²SCAN+U can choose the wrong magnetic order, or give one to a crystal that really has none.", "A U can give moments to a compound with one d electron that really has none, as it does the metal SrVO₃, and VO₂, whose ions really pair."], "caution": "Some of these results are doubtful; see the notes after them.", "values": {"refractive_index_at_long_wavelengths": 2.44, "electronic_permittivity": 5.93, "refractive_index_at_589_nm": 2.66, "refractive_index_at_589_nm_by_polarisation": {"across c": 2.69, "along c": 2.59}, "birefringence_at_long_wavelengths": 0.054, "birefringence_at_589_nm": 0.099, "abbe_number": null, "onset_of_direct_absorption_at_1_per_μm_eV": 1.96, "onset_above_band_gap_eV": 0.3, "onset_of_direct_absorption_at_10_per_μm_eV": 3.24, "direct_absorption_at_589_nm_per_μm": 2.6, "efficiency_of_an_ideal_solar_cell_0.5_μm_thick_by_direct_absorption_percent": 18.2}, "structure": {"cell": {"a": 4.653, "c": 9.337}, "sites": [["Mg", "2a", 0, 0, 0], ["Nb", "2a", 0, 0, 0.3415], ["Mo", "2a", 0, 0, 0.6679], ["O", "4c", 0.1928, 0.1928, 0.4974], ["O", "4c", 0.2035, 0.2035, 0.8252], ["O", "4c", 0.2116, 0.2116, 0.1734]], "relaxed_in": "r²SCAN+U (U = 2.7 eV on Mo)", "starting_structure": "a calculated one from the Alexandria database"}, "ground_state": {"method": "r²SCAN+U", "program": "dft", "energy_above_hull_meV_per_atom": 55, "magnetic_order": "ferromagnetic", "kind_of_order_is_decided_in_this_method": false}, "notes_on_the_results": {"notes": ["Every transition is moved up by 0.29 eV, which makes the least direct gap 1.91 eV, as in HSE06. The band gap in HSE06 is 1.66 eV, and without phonons nothing is absorbed between the two.", "The transition across r²SCAN+U's least direct gap, at a point near k = (0.31, 0.05, 0), is weak: its Kane energy 2|p|²/m is 0.01 eV, as a mean over polarisations. The first transition at that point whose mean Kane energy is 1 eV or more lies 1.86 eV higher.", "The polarisations' onsets lie close together: their spread, from where one reaches 1 per μm to where all do, is 0.03 eV.", "Up to 9 eV, the mean ε₂, smoothed by 0.1 eV, has peaks of 0.73 at 2.3 eV, 7.1 at 4.1 eV and 7.4 at 5.6 eV.", "Light of 589 nm lies above the direct gap, so the index there is the real part of a complex one, which we haven't tested and which can change fast with the wavelength. The mean index rises by 0.0148 from 656 to 486 nm, for an Abbe number of 111.9, which doesn't count, since the crystal absorbs at or near those wavelengths.", "Sunlight (AM1.5G) offers 23.6 mA/cm² above the band gap of 1.66 eV, of which a film 500 nm thick on a mirror, with no reflection at its front, absorbs 14.6 by direct transitions. With only the radiative loss of a perfect absorber with that gap, a film's efficiency would be 18.2%.", "HSE06 can hold up moments and open a false gap in a compound of a 4d or 5d metal that is really a metal, as many ruthenates and molybdates are.", "The remaining notes are on the crystal's structure and ground state.", "The magnetic order is undecided, since the lowest states are too close to rank with confidence.", "The gap depends on the order: in r²SCAN+U and on the same k-points, another state, with opposed spins and no net moment, has a gap that is 0.22 eV wider."]}, "run_times": {"this_property": ["HSE06 single point with band energies (18 atoms, 75 k-points, bands at 7 k-points, spin-polarised): 73 s on 16 vCPUs (AMD EPYC).", "PBEsol+U single point, 2 runs (18 atoms, 16 k-points, spin-polarised): 9 to 10 s each on 4 vCPUs (AMD EPYC).", "PBEsol+U search for the lowest filling of the orbitals (18 atoms, 16 k-points, spin-polarised, light settings): 54 s on 4 vCPUs (AMD EPYC).", "HSE06 single point with band energies (18 atoms, 75 k-points, bands at 7 k-points, spin-polarised): 5.4 min on 16 vCPUs (AMD EPYC).", "r²SCAN+U single point with independent-particle optics, 2 runs (18 atoms, 196 k-points, spin-polarised): 1.7 min (1 k-point for the optics, 45 empty bands) and 16 min (68 empty bands, k·p interpolation between the k-points) on 4 vCPUs (AMD EPYC).", "Together these used 3.0 vCPU-hours."]}}